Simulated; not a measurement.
{"formula": "BiS", "space_group": "Cm", "property": "Bader charges", "method": {"name": "r²SCAN+rVV10, with Bader's analysis of the density", "program": "our DFT code", "known_error": "In our tests on over 100 crystals, our DFT code's and VASP's mean charges of an element differed by 0.01 e in the median, and by about 0.3 e at most, in perchlorates, where our DFT code's match a calculation with all the electrons."}, "notes": ["Sites are numbered by element in the order of the structure's list, and are given only where an element's atoms differ by 0.05 e or more.", "A Bader charge is not an oxidation state: in a salt it's usually smaller, and in an alloy it also counts how the atoms share the space.", "Our own script averages the atoms' charges, and gives any maximum of the density on a bond between two like atoms of a non-metal or metalloid to those atoms.", "Electrons between the atoms, as in an electride, count as an atom's unless the density has a maximum there.", "The values leave out spin–orbit coupling."], "caution": "The crystal's structure or ground state is in some doubt; see the notes after the results.", "structure": {"cell": {"a": 7.725, "b": 7.723, "c": 4.178, "beta": 118.34}, "sites": [["Bi", "2a", 0, 0, 0], ["Bi", "2a", 0.412, 0, 0.0382], ["S", "4b", 0.0769, 0.2454, 0.5041]], "relaxed_in": "r²SCAN+rVV10", "starting_structure": "a calculated one from the Alexandria database"}, "values": {"mean_charges_e": {"Bi": 0.92, "S": -0.92}, "charges_of_unlike_sites_e": {"Bi1": 0.96, "Bi2": 0.88}, "mean_basin_volumes_Å3": {"Bi": 27.2, "S": 27.7}}, "ground_state": {"method": "r²SCAN+rVV10", "program": "our DFT code", "energy_above_hull_meV_per_atom": 116, "magnetic_order": "none"}, "notes_on_the_results": {"notes": ["The remaining notes are on the crystal's structure and ground state.", "Another structure of this formula, one built by analogy with a form of BiSe, in space group P-3m1, lies 75 meV per atom below the crystal.", "Spin–orbit coupling takes the ground state's density of states at the Fermi level from 0.05 to 0.11 per eV per atom."]}, "run_times": {"this_property": ["Our DFT code, r²SCAN+rVV10 single point with Bader charges (4 atoms, 2,160 k-points): 19 s on 16 vCPUs (AMD EPYC)."]}}